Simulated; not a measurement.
{"formula": "Ca6InGa2", "space_group": "Immm", "property": "orbital make-up of the electronic states", "method": {"name": "r²SCAN, with Löwdin's projections of the states", "program": "our DFT code", "known_error": "In our tests on 61 crystals, our DFT code and VASP agreed within 0.05 eV on a centre and 1 point on a share nine times in ten, but another choice of orbitals often changes a share by 10 to 60% of itself, and typically moves a centre by 0.1 eV, or by 0.3 for an early metal's d and 0.7 for a metal's p."}, "notes": ["Our DFT code projects the states on free atoms' orbitals, made orthogonal by Löwdin's method, and our own script averages over energy, so counts and shares are approximate."], "caution": "The crystal's structure or ground state is in some doubt; see the notes after the results.", "structure": {"cell": {"a": 9.996, "b": 10.159, "c": 11.15}, "sites": [["Ca", "8l", 0, 0.1909, 0.2495], ["Ca", "8m", 0.3148, 0, 0.336], ["Ca", "8n", 0.2817, 0.1808, 0], ["In", "2a", 0, 0, 0], ["In", "2c", 0.5, 0.5, 0], ["Ga", "4g", 0, 0.32, 0], ["Ga", "4j", 0.5, 0, 0.1145]], "relaxed_in": "r²SCAN", "starting_structure": "a calculated one from the Alexandria database"}, "values": {"filled_shells": null, "shares_at_the_fermi_level_percent": null}, "ground_state": {"method": "r²SCAN", "program": "our DFT code", "energy_above_hull_meV_per_atom": 34, "magnetic_order": "ferromagnetic", "kind_of_order_is_decided_in_this_method": false}, "notes_on_the_results": {"notes": ["A run for this analysis departs from the ground state's: a moment differs by 0.40 μB. So one of the two isn't converged, or they are in different states. For that reason its figures, which follow, don't count as the crystal's values. Filled states per atom, of the shells that this analysis covers, with their centre, and in brackets their mean energies around the 10% and the 90% mark: In 5s, 1.6 electrons at −4.92 eV (−6.23 to −2.44); In 5p, 3.5 electrons at −1.00 eV (−2.61 to −0.18); Ga 4s, 1.6 electrons at −5.79 eV (−7.27 to −2.75); Ga 4p, 3.3 electrons at −1.25 eV (−3.35 to −0.23). Energies are from the Fermi level, and states are counted down to −17 eV. A shell may have gaps between its marks, and a little weight in a distant band can pull either one far out.", "A run for this analysis departs from the ground state's: a moment differs by 0.40 μB. So one of the two isn't converged, or they are in different states. For that reason its figures, which follow, don't count as the crystal's values. States at the Fermi level, per eV and per atom of each element: Ca 3d 0.550, In 5s 0.040, In 5p 0.813, Ga 4s 0.020 and Ga 4p 0.761. So the states there are 50% Ca 3d, 1% In 5s, 12% In 5p, 1% Ga 4s, 23% Ga 4p and 13% in other orbitals. The d shell of Ca is wide enough to take in part of its neighbours' states, so its share can be too high. All the states, of both spins, per eV and atom: 0.728 at the Fermi level. Below it they average 0.907 over 0.3 eV and 0.720 over 1.5 eV, and above it 0.784 and 0.635. Within 1.5 eV of the Fermi level, and averaged over about 0.1 eV, that density is highest (1.09) at −0.30 eV, and stays above half of that from −1.13 to +0.58 eV. It is lowest (0.26) at +0.80 eV.", "The remaining notes are on the crystal's structure and ground state.", "The magnetic order is undecided, since no order with opposed spins was tried. DFT often gives a metal weak moments that the real one lacks, so this one's may not be real."]}, "run_times": {"this_property": ["Our DFT code, r²SCAN single point with density of states, 8 runs (18 atoms, 9×9×9 k-mesh for the density of states, spin-polarised): from 3.6 min (5×5×5 k-mesh) to 9.3 min (8×8×8 k-mesh) on 16 vCPUs, summing to 49 min.", "Of these, the runs added for the analysis of the shells (methods run: r²SCAN) used 7.0 vCPU-hours.", "Of these, the runs added for the analysis of the Fermi level (methods run: r²SCAN) used 6.0 vCPU-hours.", "A calculation may also rest on runs that weren't added for it."]}}